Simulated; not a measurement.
{"material": "amorphous Nb₀.₇Ba₀.₃O₂.₀₅ on Ge", "family": "amorphous insulators on silicon, germanium and other cubic channels", "design": {"channel": "Ge", "host": "Nb", "guest": "Ba", "share": 0.3, "nitrogen": 0}, "what": "one periodic stack of amorphous Nb₀.₇Ba₀.₃O₂.₀₅ and Ge(001), with two interfaces", "formula": "Ba12Nb28Ge88O98", "method": "A stack is periodic, with two abrupt interfaces on Ge(001), and has no native oxide, interlayer, hydrogen or fixed charge. The insulator has just enough extra anions to take the electrons of the faces' cut bonds. The insulator was melted and quenched between the faces by the learned potential PET-MAD, with every mass set to 25 u, under restraints that keep the channel whole, its back bonds free of anions, the anions apart and the film unpolarised. Then r²SCAN relaxed it for up to about eight steps at one k-point, with the channel's inner planes held, and lined up the two sides by the potentials at their atoms. The insulator's edges are medians over 6 cells of the glass alone, which PET-MAD quenched and r²SCAN relaxed. They are from PBE0 with 1/ε∞ of exact exchange, in one snapshot of PET-MAD's zero-point and 300 K vibrations. The channel's edges are HSE06's at r²SCAN's lattice, with the valence edge raised as spin–orbit coupling raises r²SCAN's. The code is our DFT code, but for the channel's lattice and spin–orbit shift and the glass's ε∞, which are VASP's.", "check_against_measurements": {"summary": "This method failed its check, against internal photoemission from one group on 12 channels and photoemission from seven groups on silicon. Between channels, a change in the insulator's conduction edge over the channel's valence edge was 0.68 eV off (root mean square), where 0.5 was allowed and predicting no change gives 0.70. A change of insulator was 0.69 eV off for electrons, against 0.64, and 0.87 for holes, against 0.92. Without silica, both were about twice as far off as predicting no change. Against internal photoemission, the conduction edges of insulators other than silica lay 0.5 eV too low on silicon, on average, and 0.5 eV too high on germanium. Barriers for holes were 0.7 eV too high on average, and Al₂O₃'s and HfO₂'s on silicon 0.9 to 2.3 eV too high. Nine of the alloy channels weren't compared, SiGe among them. The channel's gap, which the barrier for electrons subtracts, is unchecked, as are the density, the permittivity and the bonds.", "properties": {}}, "caveats": ["The potential feels no long-range field, and it sets where the ions near the interface end up, and so the interface's dipole. Melting eight pairs again in r²SCAN moved their mean barriers by up to 0.7 eV, and the standard errors leave that out.", "A stack has a gap if r²SCAN gives it over 0.3 eV at its one k-point. The others are averaged in, and the mean is unsound if they are the majority.", "By our own rule, a cell is partly crystallised if its cations' strongest Bragg peak is over half a perfect crystal's. Glassy ones have 0.15 to 0.4 of it, and some lie between.", "The hybrid's gaps of these glasses can miss those of real films by about 2 eV either way. Silica's is 9.9 eV against a measured 8.9 (Afanas'ev and Stesmans, 2000)."], "this_stack": {"electron_barrier_ev": 1.708, "hole_barrier_ev": 3.339, "r2scan_gap_at_one_k_point_ev": 0.754}, "mean_of_all_stacks": {"electron_barrier_ev": 1.734, "hole_barrier_ev": 3.314, "percent_with_a_gap": 100.0}, "partly_crystallised": false, "strongest_bragg_peak_of_the_cations": 0.182, "mean_atom_of_the_channel_faces": {"bonds_to_insulator_anions": 2.125, "bonds_to_insulator_cations": 0.0, "bonds_along_the_face": 0.0, "share_with_under_four_bonds": 0.0}, "largest_force_left_ev_angstrom": 0.259, "quench_ps": 13.8, "structure_from_learned_potential": {"lattice_angstrom": [[11.361, 0.0, 0.0], [0.0, 11.361, 0.0], [0.0, 0.0, 37.912]], "sites_fractional": [["Ge", 0.0292, 0.025, 0.3782], ["Ge", 0.2492, 0.2137, 0.3741], ["Ge", 0.9792, 0.4636, 0.3736], ["Ge", 0.2718, 0.7682, 0.3793], ["Ge", 0.501, 0.9476, 0.3984], ["Ge", 0.7529, 0.2743, 0.3759], ["Ge", 0.5327, 0.5149, 0.3755], ["Ge", 0.7328, 0.7271, 0.3715], ["Ge", 0.1303, 0.3593, 0.3388], ["Ge", 0.3933, 0.0981, 0.3387], ["Ge", 0.132, 0.8784, 0.3398], ["Ge", 0.3789, 0.6254, 0.3414], ["Ge", 0.625, 0.3765, 0.3337], ["Ge", 0.8749, 0.1266, 0.3421], ["Ge", 0.6119, 0.8786, 0.3422], ["Ge", 0.8804, 0.6183, 0.3371], ["Ge", 0.9975, 0.2466, 0.3006], ["Ge", 0.2521, 0.0015, 0.2998], ["Ge", 0.0038, 0.7525, 0.3019], ["Ge", 0.2499, 0.4989, 0.3028], ["Ge", 0.4934, 0.2452, 0.3003], ["Ge", 0.7473, 0.0012, 0.3037], ["Ge", 0.4963, 0.7508, 0.3015], ["Ge", 0.7527, 0.5015, 0.2986], ["Ge", 0.125, 0.125, 0.2622], ["Ge", 0.375, 0.375, 0.2622], ["Ge", 0.125, 0.625, 0.2622], ["Ge", 0.375, 0.875, 0.2622], ["Ge", 0.625, 0.125, 0.2622], ["Ge", 0.875, 0.375, 0.2622], ["Ge", 0.625, 0.625, 0.2622], ["Ge", 0.875, 0.875, 0.2622], ["Ge", 0.0, 0.0, 0.2247], ["Ge", 0.25, 0.25, 0.2247], ["Ge", 0.0, 0.5, 0.2247], ["Ge", 0.25, 0.75, 0.2247], ["Ge", 0.5, 0.0, 0.2247], ["Ge", 0.75, 0.25, 0.2247], ["Ge", 0.5, 0.5, 0.2247], ["Ge", 0.75, 0.75, 0.2247], ["Ge", 0.125, 0.375, 0.1873], ["Ge", 0.375, 0.125, 0.1873], ["Ge", 0.125, 0.875, 0.1873], ["Ge", 0.375, 0.625, 0.1873], ["Ge", 0.625, 0.375, 0.1873], ["Ge", 0.875, 0.125, 0.1873], ["Ge", 0.625, 0.875, 0.1873], ["Ge", 0.875, 0.625, 0.1873], ["Ge", 0.0, 0.25, 0.1498], ["Ge", 0.25, 0.0, 0.1498], ["Ge", 0.0, 0.75, 0.1498], ["Ge", 0.25, 0.5, 0.1498], ["Ge", 0.5, 0.25, 0.1498], ["Ge", 0.75, 0.0, 0.1498], ["Ge", 0.5, 0.75, 0.1498], ["Ge", 0.75, 0.5, 0.1498], ["Ge", 0.125, 0.125, 0.1124], ["Ge", 0.375, 0.375, 0.1124], ["Ge", 0.125, 0.625, 0.1124], ["Ge", 0.375, 0.875, 0.1124], ["Ge", 0.625, 0.125, 0.1124], ["Ge", 0.875, 0.375, 0.1124], ["Ge", 0.625, 0.625, 0.1124], ["Ge", 0.875, 0.875, 0.1124], ["Ge", 0.9968, 0.0035, 0.0737], ["Ge", 0.2465, 0.2493, 0.073], ["Ge", 0.9978, 0.4998, 0.0751], ["Ge", 0.2552, 0.7462, 0.0754], ["Ge", 0.4973, 0.0048, 0.0731], ["Ge", 0.7545, 0.246, 0.0756], ["Ge", 0.5013, 0.4983, 0.0736], ["Ge", 0.7466, 0.7558, 0.0747], ["Ge", 0.1103, 0.3668, 0.0366], ["Ge", 0.3725, 0.1315, 0.033], ["Ge", 0.1276, 0.8718, 0.0401], ["Ge", 0.3834, 0.6293, 0.0357], ["Ge", 0.6264, 0.3661, 0.0386], ["Ge", 0.8882, 0.1448, 0.0349], ["Ge", 0.6312, 0.8849, 0.0362], ["Ge", 0.8706, 0.6282, 0.0395], ["Ge", 0.9643, 0.3107, 0.9845], ["Ge", 0.2615, 0.9779, 0.0004], ["Ge", 0.026, 0.7215, 0.0042], ["Ge", 0.2355, 0.5082, 0.0054], ["Ge", 0.5302, 0.2288, 0.9965], ["Ge", 0.7469, 0.028, 0.9996], ["Ge", 0.4882, 0.7816, 0.9982], ["Ge", 0.7504, 0.4967, 0.0043], ["O", 0.3822, 0.8909, 0.9865], ["O", 0.8534, 0.419, 0.9785], ["O", 0.6171, 0.9051, 0.8435], ["O", 0.2351, 0.5524, 0.8769], ["O", 0.142, 0.2113, 0.6144], ["O", 0.3604, 0.5511, 0.6264], ["O", 0.1024, 0.884, 0.8082], ["Ba", 0.7419, 0.4856, 0.4519], ["O", 0.3655, 0.5498, 0.5256], ["O", 0.3621, 0.1382, 0.6936], ["O", 0.3622, 0.8764, 0.4003], ["Nb", 0.9071, 0.0727, 0.9242], ["Ba", 0.3767, 0.997, 0.7479], ["O", 0.0404, 0.0461, 0.7238], ["O", 0.6038, 0.0061, 0.7602], ["O", 0.4873, 0.0943, 0.4132], ["Ba", 0.1269, 0.6501, 0.7813], ["O", 0.1406, 0.5469, 0.4804], ["O", 0.5444, 0.763, 0.9552], ["Nb", 0.9268, 0.939, 0.7238], ["O", 0.8086, 0.8961, 0.4791], ["Nb", 0.9097, 0.8345, 0.4436], ["Nb", 0.0863, 0.6317, 0.4451], ["O", 0.2351, 0.271, 0.8309], ["O", 0.243, 0.7301, 0.934], ["O", 0.7023, 0.7785, 0.7248], ["Nb", 0.0447, 0.7306, 0.6878], ["O", 0.0458, 0.5052, 0.4133], ["Ba", 0.8849, 0.8875, 0.8395], ["Nb", 0.3708, 0.4725, 0.6684], ["O", 0.8898, 0.383, 0.6764], ["O", 0.9084, 0.5265, 0.7774], ["O", 0.2428, 0.3831, 0.6738], ["O", 0.8248, 0.9447, 0.7686], ["O", 0.2975, 0.7406, 0.8358], ["O", 0.4299, 0.8455, 0.6926], ["Nb", 0.4831, 0.1983, 0.6696], ["Nb", 0.3183, 0.6967, 0.8901], ["Ba", 0.0739, 0.2303, 0.6776], ["Nb", 0.6399, 0.9041, 0.483], ["Ba", 0.5997, 0.9603, 0.913], ["O", 0.0628, 0.7995, 0.4596], ["O", 0.5296, 0.4581, 0.574], ["O", 0.6689, 0.5755, 0.973], ["O", 0.632, 0.461, 0.9094], ["Ba", 0.55, 0.1161, 0.573], ["O", 0.9988, 0.7875, 0.7359], ["Nb", 0.5126, 0.5138, 0.8133], ["Nb", 0.3091, 0.7461, 0.7027], ["O", 0.3504, 0.3287, 0.9025], ["Ba", 0.6856, 0.443, 0.7275], ["O", 0.4198, 0.8351, 0.8822], ["O", 0.705, 0.7091, 0.9026], ["O", 0.8028, 0.0795, 0.8888], ["O", 0.1421, 0.6272, 0.7117], ["O", 0.6017, 0.7777, 0.5131], ["Nb", 0.7035, 0.4408, 0.5653], ["Nb", 0.6063, 0.6249, 0.9279], ["Ba", 0.2803, 0.3719, 0.4966], ["O", 0.9845, 0.9271, 0.909], ["O", 0.158, 0.8134, 0.8813], ["O", 0.794, 0.0422, 0.7041], ["O", 0.7978, 0.8064, 0.4065], ["O", 0.5108, 0.5108, 0.7665], ["O", 0.2606, 0.4223, 0.5755], ["Nb", 0.4924, 0.2601, 0.4252], ["O", 0.7509, 0.7243, 0.7992], ["Nb", 0.7008, 0.117, 0.7385], ["O", 0.5994, 0.0291, 0.5069], ["O", 0.9844, 0.1689, 0.8341], ["O", 0.2351, 0.2011, 0.9618], ["Nb", 0.8524, 0.5075, 0.6485], ["O", 0.1768, 0.9671, 0.9594], ["Nb", 0.2954, 0.4034, 0.8544], ["O", 0.6241, 0.8859, 0.5897], ["O", 0.3663, 0.9515, 0.8172], ["Nb", 0.3904, 0.5395, 0.572], ["Nb", 0.8382, 0.5652, 0.8178], ["Ba", 0.7665, 0.2574, 0.8374], ["O", 0.4416, 0.7058, 0.5775], ["O", 0.9711, 0.6266, 0.6551], ["O", 0.5952, 0.2069, 0.8902], ["O", 0.3281, 0.4937, 0.8144], ["O", 0.2762, 0.794, 0.7468], ["O", 0.6886, 0.638, 0.577], ["Nb", 0.5922, 0.7548, 0.5641], ["Nb", 0.214, 0.3285, 0.9373], ["O", 0.6221, 0.1097, 0.9816], ["O", 0.8271, 0.4612, 0.6009], ["O", 0.7636, 0.2263, 0.7677], ["O", 0.1426, 0.3479, 0.8852], ["O", 0.1818, 0.8072, 0.6719], ["O", 0.0425, 0.1569, 0.9062], ["Nb", 0.1113, 0.1892, 0.8605], ["O", 0.6906, 0.2843, 0.569], ["O", 0.5104, 0.4348, 0.4151], ["O", 0.5078, 0.3003, 0.9557], ["O", 0.5963, 0.21, 0.713], ["O", 0.6685, 0.2582, 0.4154], ["O", 0.9083, 0.6585, 0.4467], ["O", 0.1329, 0.1301, 0.3949], ["O", 0.8776, 0.446, 0.8506], ["O", 0.9442, 0.6695, 0.8401], ["O", 0.0066, 0.7639, 0.9585], ["Nb", 0.6848, 0.8337, 0.768], ["O", 0.4085, 0.2428, 0.6235], ["O", 0.3183, 0.1883, 0.5544], ["O", 0.5675, 0.8917, 0.4389], ["O", 0.927, 0.8664, 0.6783], ["O", 0.2114, 0.6861, 0.4144], ["O", 0.7405, 0.467, 0.5199], ["O", 0.0572, 0.3752, 0.9507], ["O", 0.8986, 0.1947, 0.9595], ["Ba", 0.6523, 0.8694, 0.662], ["O", 0.195, 0.0454, 0.8623], ["Nb", 0.5251, 0.3352, 0.9062], ["Nb", 0.2739, 0.2658, 0.5939], ["Ba", 0.9936, 0.5373, 0.8984], ["O", 0.5696, 0.0826, 0.6486], ["O", 0.2865, 0.4503, 0.9645], ["O", 0.3268, 0.2782, 0.4104], ["Nb", 0.4843, 0.8284, 0.8304], ["O", 0.8566, 0.3824, 0.3931], ["O", 0.6766, 0.4747, 0.8159], ["O", 0.5185, 0.6599, 0.8358], ["O", 0.4736, 0.3918, 0.8536], ["O", 0.9683, 0.9661, 0.4175], ["O", 0.4462, 0.6095, 0.9084], ["O", 0.805, 0.9779, 0.9584], ["O", 0.7229, 0.5659, 0.6689], ["O", 0.5206, 0.8093, 0.7809], ["O", 0.4771, 0.2749, 0.471], ["Nb", 0.1162, 0.849, 0.931], ["O", 0.6445, 0.6147, 0.3937], ["Nb", 0.2211, 0.8965, 0.8385], ["O", 0.1225, 0.6063, 0.9923], ["O", 0.5056, 0.3768, 0.6749], ["O", 0.3837, 0.594, 0.7022]]}, "structure_after_r2scan": {"lattice_angstrom": [[11.361, 0.0, 0.0], [0.0, 11.361, 0.0], [0.0, 0.0, 37.912]], "sites_fractional": [["Ge", 0.0323, 0.0229, 0.3744], ["Ge", 0.2547, 0.2078, 0.3715], ["Ge", 0.9881, 0.4615, 0.3728], ["Ge", 0.2748, 0.7689, 0.3756], ["Ge", 0.5068, 0.9385, 0.3964], ["Ge", 0.7595, 0.2741, 0.3726], ["Ge", 0.5355, 0.511, 0.3731], ["Ge", 0.7366, 0.7207, 0.3697], ["Ge", 0.136, 0.3575, 0.3379], ["Ge", 0.4002, 0.0931, 0.3369], ["Ge", 0.1349, 0.8773, 0.3374], ["Ge", 0.3815, 0.6231, 0.3401], ["Ge", 0.6282, 0.375, 0.3318], ["Ge", 0.8777, 0.1245, 0.3403], ["Ge", 0.6169, 0.8714, 0.3412], ["Ge", 0.8871, 0.6155, 0.3367], ["Ge", 0.9993, 0.2477, 0.2998], ["Ge", 0.254, 0.0033, 0.2984], ["Ge", 0.0041, 0.7521, 0.3005], ["Ge", 0.2504, 0.4988, 0.3015], ["Ge", 0.4929, 0.2447, 0.2991], ["Ge", 0.7472, 0.9996, 0.3027], ["Ge", 0.4975, 0.7503, 0.3005], ["Ge", 0.7553, 0.5029, 0.2978], ["Ge", 0.125, 0.125, 0.2622], ["Ge", 0.375, 0.375, 0.2622], ["Ge", 0.125, 0.625, 0.2622], ["Ge", 0.375, 0.875, 0.2622], ["Ge", 0.625, 0.125, 0.2622], ["Ge", 0.875, 0.375, 0.2622], ["Ge", 0.625, 0.625, 0.2622], ["Ge", 0.875, 0.875, 0.2622], ["Ge", 0.0, 0.0, 0.2247], ["Ge", 0.25, 0.25, 0.2247], ["Ge", 0.0, 0.5, 0.2247], ["Ge", 0.25, 0.75, 0.2247], ["Ge", 0.5, 0.0, 0.2247], ["Ge", 0.75, 0.25, 0.2247], ["Ge", 0.5, 0.5, 0.2247], ["Ge", 0.75, 0.75, 0.2247], ["Ge", 0.125, 0.375, 0.1873], ["Ge", 0.375, 0.125, 0.1873], ["Ge", 0.125, 0.875, 0.1873], ["Ge", 0.375, 0.625, 0.1873], ["Ge", 0.625, 0.375, 0.1873], ["Ge", 0.875, 0.125, 0.1873], ["Ge", 0.625, 0.875, 0.1873], ["Ge", 0.875, 0.625, 0.1873], ["Ge", 0.0, 0.25, 0.1498], ["Ge", 0.25, 0.0, 0.1498], ["Ge", 0.0, 0.75, 0.1498], ["Ge", 0.25, 0.5, 0.1498], ["Ge", 0.5, 0.25, 0.1498], ["Ge", 0.75, 0.0, 0.1498], ["Ge", 0.5, 0.75, 0.1498], ["Ge", 0.75, 0.5, 0.1498], ["Ge", 0.125, 0.125, 0.1124], ["Ge", 0.375, 0.375, 0.1124], ["Ge", 0.125, 0.625, 0.1124], ["Ge", 0.375, 0.875, 0.1124], ["Ge", 0.625, 0.125, 0.1124], ["Ge", 0.875, 0.375, 0.1124], ["Ge", 0.625, 0.625, 0.1124], ["Ge", 0.875, 0.875, 0.1124], ["Ge", 0.9985, 0.0017, 0.0734], ["Ge", 0.2465, 0.2509, 0.074], ["Ge", 0.9993, 0.499, 0.0758], ["Ge", 0.2547, 0.7462, 0.0758], ["Ge", 0.4965, 0.0055, 0.0733], ["Ge", 0.7525, 0.2485, 0.0751], ["Ge", 0.5009, 0.4996, 0.0736], ["Ge", 0.7472, 0.7547, 0.0751], ["Ge", 0.1081, 0.3631, 0.0377], ["Ge", 0.3709, 0.1335, 0.0331], ["Ge", 0.1278, 0.868, 0.0391], ["Ge", 0.378, 0.6274, 0.0355], ["Ge", 0.6275, 0.3706, 0.0371], ["Ge", 0.8803, 0.1365, 0.0345], ["Ge", 0.627, 0.8809, 0.0367], ["Ge", 0.8715, 0.6264, 0.0398], ["Ge", 0.9586, 0.2881, 0.988], ["Ge", 0.2622, 0.9776, 0.0008], ["Ge", 0.0277, 0.7138, 0.0044], ["Ge", 0.23, 0.5038, 0.0072], ["Ge", 0.5299, 0.229, 0.9969], ["Ge", 0.7381, 0.022, 0.9996], ["Ge", 0.4812, 0.7817, 0.9999], ["Ge", 0.7592, 0.4956, 0.0025], ["O", 0.3822, 0.8934, 0.9848], ["O", 0.8679, 0.4146, 0.9792], ["O", 0.6175, 0.8995, 0.842], ["O", 0.231, 0.5521, 0.8787], ["O", 0.1543, 0.2016, 0.6092], ["O", 0.3613, 0.4942, 0.6151], ["O", 0.1015, 0.8689, 0.8087], ["Ba", 0.7482, 0.4788, 0.4491], ["O", 0.4024, 0.5242, 0.5153], ["O", 0.3505, 0.1126, 0.6895], ["O", 0.3626, 0.8781, 0.3968], ["Nb", 0.8974, 0.0645, 0.9242], ["Ba", 0.39, 0.9761, 0.7453], ["O", 0.0479, 0.0253, 0.7218], ["O", 0.6091, 0.9861, 0.7656], ["O", 0.5006, 0.0874, 0.4101], ["Ba", 0.151, 0.6387, 0.7808], ["O", 0.1473, 0.5586, 0.4791], ["O", 0.5419, 0.7563, 0.9577], ["Nb", 0.9321, 0.9211, 0.722], ["O", 0.8075, 0.8934, 0.4759], ["Nb", 0.9101, 0.8352, 0.4402], ["Nb", 0.0897, 0.6356, 0.4425], ["O", 0.2281, 0.2803, 0.8314], ["O", 0.2367, 0.7275, 0.9357], ["O", 0.7047, 0.766, 0.7253], ["Nb", 0.0527, 0.7122, 0.687], ["O", 0.0532, 0.4984, 0.4133], ["Ba", 0.8783, 0.8747, 0.8439], ["Nb", 0.3765, 0.4379, 0.6608], ["O", 0.915, 0.349, 0.6719], ["O", 0.9464, 0.5279, 0.7894], ["O", 0.2416, 0.3748, 0.6743], ["O", 0.8258, 0.9389, 0.7658], ["O", 0.2955, 0.7352, 0.8374], ["O", 0.4381, 0.8322, 0.6874], ["Nb", 0.4813, 0.175, 0.6706], ["Nb", 0.3127, 0.6953, 0.8914], ["Ba", 0.0969, 0.2003, 0.6747], ["Nb", 0.64, 0.8908, 0.4812], ["Ba", 0.5893, 0.9608, 0.9143], ["O", 0.0617, 0.801, 0.4576], ["O", 0.5511, 0.4224, 0.5669], ["O", 0.6964, 0.576, 0.9675], ["O", 0.6332, 0.4677, 0.9066], ["Ba", 0.5747, 0.0916, 0.5717], ["O", 0.0057, 0.7704, 0.7345], ["Nb", 0.52, 0.5046, 0.8155], ["Nb", 0.32, 0.7281, 0.6968], ["O", 0.3579, 0.3418, 0.9033], ["Ba", 0.6691, 0.4167, 0.7268], ["O", 0.4223, 0.8313, 0.8819], ["O", 0.6917, 0.7258, 0.9013], ["O", 0.7954, 0.0663, 0.888], ["O", 0.1559, 0.613, 0.7097], ["O", 0.6114, 0.7608, 0.5112], ["Nb", 0.728, 0.415, 0.5614], ["Nb", 0.6065, 0.6307, 0.9275], ["Ba", 0.2803, 0.3747, 0.4839], ["O", 0.9797, 0.9198, 0.9101], ["O", 0.1666, 0.8244, 0.8833], ["O", 0.7984, 0.0258, 0.7026], ["O", 0.7942, 0.8073, 0.4042], ["O", 0.5085, 0.4888, 0.7688], ["O", 0.2835, 0.3815, 0.5584], ["Nb", 0.4998, 0.2533, 0.4221], ["O", 0.7656, 0.7149, 0.8006], ["Nb", 0.709, 0.0878, 0.7409], ["O", 0.6002, 0.0156, 0.5054], ["O", 0.9824, 0.1781, 0.8324], ["O", 0.2704, 0.1813, 0.9551], ["Nb", 0.8677, 0.4765, 0.6475], ["O", 0.1689, 0.966, 0.961], ["Nb", 0.295, 0.4051, 0.856], ["O", 0.6299, 0.8569, 0.5891], ["O", 0.3669, 0.9375, 0.8145], ["Nb", 0.4115, 0.5023, 0.562], ["Nb", 0.8491, 0.5558, 0.8253], ["Ba", 0.763, 0.2492, 0.8376], ["O", 0.4529, 0.6681, 0.5728], ["O", 0.9764, 0.6046, 0.6562], ["O", 0.5975, 0.2084, 0.8905], ["O", 0.331, 0.4976, 0.8171], ["O", 0.2969, 0.771, 0.7422], ["O", 0.7006, 0.6124, 0.5726], ["Nb", 0.6014, 0.7284, 0.5617], ["Nb", 0.2241, 0.3167, 0.939], ["O", 0.6163, 0.1065, 0.9817], ["O", 0.8433, 0.4407, 0.5991], ["O", 0.7569, 0.2157, 0.7656], ["O", 0.1463, 0.341, 0.889], ["O", 0.1871, 0.7913, 0.669], ["O", 0.0321, 0.146, 0.9039], ["Nb", 0.1059, 0.1905, 0.8605], ["O", 0.7222, 0.2583, 0.5645], ["O", 0.5098, 0.4292, 0.4122], ["O", 0.5167, 0.3053, 0.9562], ["O", 0.5861, 0.1558, 0.7138], ["O", 0.6756, 0.2575, 0.4121], ["O", 0.9118, 0.6585, 0.4409], ["O", 0.1348, 0.1276, 0.3913], ["O", 0.8782, 0.4301, 0.8565], ["O", 0.9254, 0.6619, 0.8552], ["O", 0.0009, 0.7572, 0.9591], ["Nb", 0.6888, 0.8164, 0.7693], ["O", 0.4047, 0.258, 0.6285], ["O", 0.3518, 0.1354, 0.5632], ["O", 0.5652, 0.8788, 0.4376], ["O", 0.9329, 0.8475, 0.6767], ["O", 0.2096, 0.6896, 0.4107], ["O", 0.7704, 0.4447, 0.5166], ["O", 0.0675, 0.3356, 0.9561], ["O", 0.8841, 0.1908, 0.9569], ["Ba", 0.6604, 0.8602, 0.661], ["O", 0.195, 0.0498, 0.8574], ["Nb", 0.5309, 0.3383, 0.9069], ["Nb", 0.2912, 0.2478, 0.5906], ["Ba", 0.9774, 0.5148, 0.9101], ["O", 0.5652, 0.0701, 0.644], ["O", 0.2881, 0.438, 0.9682], ["O", 0.3313, 0.2684, 0.4089], ["Nb", 0.486, 0.8188, 0.8312], ["O", 0.8625, 0.3814, 0.3903], ["O", 0.6863, 0.4736, 0.8163], ["O", 0.5224, 0.6524, 0.8376], ["O", 0.4769, 0.3835, 0.8522], ["O", 0.9695, 0.964, 0.4136], ["O", 0.443, 0.6111, 0.9094], ["O", 0.7948, 0.9708, 0.9584], ["O", 0.7332, 0.52, 0.6686], ["O", 0.5267, 0.7869, 0.7815], ["O", 0.4862, 0.2671, 0.4678], ["Nb", 0.1121, 0.8463, 0.9328], ["O", 0.6473, 0.6093, 0.3917], ["Nb", 0.2208, 0.8942, 0.838], ["O", 0.1163, 0.5952, 0.9898], ["O", 0.5069, 0.3481, 0.6809], ["O", 0.3961, 0.5798, 0.6871]]}, "definitions": "The barrier for holes is the channel's valence edge less the insulator's, and that for electrons is the insulator's conduction edge less the channel's. By our own rule, the glass's valence edge passes over one filled level for every 20 anions, which in oxides usually puts it 0.2 to 0.7 eV under the highest, and with nitrogen can put it further. Its conduction edge passes over up to as many empty levels that are spread over fewer than ten atoms.", "run_times": ["r²SCAN and HSE06 on the channel's crystal in our DFT code (8 atoms): 44 s on 16 vCPUs (Intel Xeon).", "melt, quench and vibrations of the glass with PET-MAD, 6 runs (97 atoms): 1,991 to 2,211 s each on 4 vCPUs (AMD EPYC).", "r²SCAN relaxation of the glass in our DFT code, 6 runs (97 atoms): 237 to 617 s each on 16 vCPUs (AMD EPYC, Intel Xeon).", "levels of the glass in our DFT code, once with HSE06 and twice with dielectric-dependent PBE0, 6 runs (97 atoms): 329 to 655 s each on 16 vCPUs (AMD EPYC, Intel Xeon).", "melt and quench of the insulator on the channel with PET-MAD, 10 runs (226 atoms): 561 to 2,130 s each on 16 vCPUs (AMD EPYC, Intel Xeon).", "r²SCAN relaxation of the stack in our DFT code, 10 runs (226 atoms): 341 to 716 s each on 16 vCPUs (AMD EPYC, Intel Xeon)."]}